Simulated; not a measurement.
{"formula": "AuInSe2", "space_group": "I-42m", "property": "electric field gradients and quadrupole couplings", "method": {"name": "r²SCAN+rVV10", "program": "dft", "known_error": "These runs use's own PAW data, which differ from the ground state's."}, "notes": ["The gradients are for atoms at rest. Vzz is the tensor's principal value of largest size. A coupling is the size of eQVzz/h, for the isotope's tabulated quadrupole moment Q (Stone, IAEA, INDC(NDS)-0833, 2021).", "Spin–orbit coupling is left out, which can move the gradients at and beside Au and In. In our tests it moved some heavy elements' by next to nothing, and Bi's in Bi₂Se₃ by over half.", "The remaining notes are on the crystal's structure and ground state.", "The gap in r²SCAN+rVV10 is typically 20 to 30% too narrow, by our tests.", "With spin–orbit coupling a gap in r²SCAN+rVV10 is usually too narrow, so it needn't be nearer the real one than the gap without."], "structure": {"cell": {"a": 5.805, "c": 13.158}, "sites": [["Au", "4e", 0, 0, 0.1083], ["In", "4d", 0, 0.5, 0.25], ["Se", "8i", 0.2061, 0.2061, 0.3745]], "relaxed_in": "r²SCAN+rVV10", "starting_structure": "a calculated one from the Open Quantum Materials Database"}, "values": {"sites": {"Au": {"Vzz_1e21_V_per_m2": -48.4, "asymmetry": 0.51, "Vzz_axis": "at right angles to c (towards a neighbouring Se)", "isotope": "197Au", "quadrupole_coupling_size_MHz": 640, "highest_NQR_line_MHz": 333}, "In": {"Vzz_1e21_V_per_m2": -0.89, "asymmetry": 0.0, "isotope": "115In", "quadrupole_coupling_size_MHz": 16.6, "highest_NQR_line_MHz": 2.76}, "Se": {"Vzz_1e21_V_per_m2": 6.85, "asymmetry": 0.66}}}, "ground_state": {"method": "r²SCAN+rVV10", "program": "dft", "energy_above_hull_meV_per_atom": 16, "magnetic_order": "none"}, "notes_on_the_results": {"notes": ["By Löwdin's projections in the DFT code, Au's d orbitals hold 9.71 electrons, and dxy + dx²−y² − (dxz + dyz)/2 − dz² is +0.20, with z along the axis of Vzz. These counts move charge from anions to cations, so they compare only between sites with like neighbours, and to about 0.03 electron. A positive imbalance makes Vzz more positive, but uneven p orbitals, which aren't counted, often outweigh it.", "The gradient at Au is less sure than the known error says. Those of linear gold(I) were 11 to 38% too small, and those of square-planar gold(III) up to 1.9 mm/s off, most of all where the measured one is near zero."]}, "run_times": {"this_property": ["r²SCAN+rVV10 single point with electric field gradients (8 atoms, 200 k-points): 31 s on 4 vCPUs (Intel Xeon).", "r²SCAN+rVV10 single point (8 atoms, 200 k-points): 18 s on 4 vCPUs (AMD EPYC).", "Together these used 3.3 vCPU-minutes."]}}